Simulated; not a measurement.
{"formula": "SbSe2", "space_group": "C2/m", "property": "relaxed structure and formation energy", "method": {"name": "r²SCAN+rVV10", "program": "dft", "known_error": "On layered crystals in our tests, it missed measured formation enthalpies by 0.08 eV per atom and volumes by 1.9% on average. Its competing phases and elements may have used any of our builds. Put on one zero, their energies agreed within 0.13 meV per atom in nine of ten, but about one magnetic run in fifty ended in another state."}, "notes": ["A learned potential took the relaxation's first steps, and DFT finished it. No distortion of lower symmetry was looked for, except any that an order of spins or orbitals brings, so the crystal may be unstable against one.", "The values with spin–orbit coupling rest on a further run, with no atom moved. All the others leave it out.", "The hull is built from a list of measured and predicted phases of these elements, in the same method. Most of those were relaxed by a learned potential and then loosely by DFT, which in a few left the potential's cell as it was.", "A label such as Se1 counts that element's sites, in the structure's order.", "The formation energy is relative to rhombohedral Sb and trigonal Se.", "Without spin–orbit coupling, a narrow gap in r²SCAN+rVV10 of a compound of Sb, Te, Hg or Tl can be too wide as well as too narrow."], "values": {"formation_energy_eV_per_atom": -0.232, "energy_above_hull_meV_per_atom": 10, "cohesive_energy_eV_per_atom": 2.97, "band_gap_eV": 0.91, "gap_is_direct": false, "least_direct_gap_eV": 1.01, "density_g_per_cm3": 5.46, "volume_Å3_per_atom": 28.37, "magnetic_order": "none", "formation_energy_with_spin_orbit_eV_per_atom": -0.224, "band_gap_with_spin_orbit_eV": 0.84, "least_direct_gap_with_spin_orbit_eV": 0.9, "dimensions_of_bonding": 2, "is_polar": false, "nearest_neighbours_Å": {"Se–Se": 2.38, "Sb–Se": 2.58}, "neighbours": {"Sb": "5 Se (1 at 2.58, 2 at 2.86 and 2 at 2.90 Å)", "Se1": "3 Sb (1 at 2.58 and 2 at 2.90 Å)", "Se2": "1 Se at 2.38 Å and 2 Sb at 2.86 Å"}, "lowest_mixture_of_other_formulas": [{"formula": "Sb2Se3", "space_group": "Pnma", "share_of_atoms": 0.833, "formation_energy_eV_per_atom": -0.289, "structure_is_from": "the Materials Project"}, {"formula": "Se", "share_of_atoms": 0.167}], "energy_above_that_mixture_meV_per_atom": 9}, "structure": {"cell": {"a": 11.287, "b": 4.031, "c": 7.951, "beta": 109.73}, "sites": [["Sb", "4i", 0.1056, 0, 0.3264], ["Se", "4i", 0.3463, 0, 0.3961], ["Se", "4i", 0.389, 0, 0.927]], "relaxed_in": "r²SCAN+rVV10", "before_relaxation": {"source": "a calculated one from the Alexandria database", "space_group": "C2/m", "cell": {"a": 11.813, "b": 4.093, "c": 8.396, "beta": 113.25}, "sites": [["Sb", "4i", 0.1078, 0, 0.3247], ["Se", "4i", 0.3453, 0, 0.4075], ["Se", "4i", 0.3905, 0, 0.9187]]}}, "notes_on_the_results": {"notes": ["Through its 5 Se, Sb shares edges with 4 Sb.", "The strongest bonds, judged by their lengths, form layers, and the shortest contact between those is Se–Se at 3.30 Å.", "The crystal lies 10 meV per atom above another structure of this formula, one built by analogy with a form of BiSe₂, in space group C2/m too but with its atoms arranged differently. That structure has a formation energy of −0.242 eV per atom and 27.5 Å³ per atom, and is listed with 12 atoms in its primitive cell. On its own mesh of k-points, that structure's gap is 1.0 eV in r²SCAN+rVV10.", "No moments survive from a start with parallel spins.", "The band gap is indirect, from a point near k = (0.95, 0.13, −0.17) to a point near k = (0.86, 0, −0.33). At their nearest, the two edges' k-points lie 0.26 Å⁻¹ apart. The least direct gap lies at a point near k = (0.89, 0, −0.38). Here k is in the reciprocal axes of the conventional cell."]}, "run_times": {"relaxation_and_ground_state": ["The learned potential PET-MAD, first guess at the structure, which DFT may not use (6 atoms): 10 s on 4 vCPUs (Intel Xeon).", "r²SCAN+rVV10 single point, 2 runs (6 atoms): 6 s (36 k-points) and 11 s (60 k-points, spin-polarised) on 4 vCPUs (AMD EPYC).", "r²SCAN+rVV10 relaxation (6 atoms, 60 k-points, 10 steps): 16 s on 4 vCPUs (AMD EPYC).", "r²SCAN+rVV10 relaxation (6 atoms, 240 k-points, 8 steps): 11 s on 16 vCPUs (AMD EPYC).", "r²SCAN+rVV10 single point with band energies, 5 runs (6 atoms, 60 k-points): from 6 s (bands at 11 k-points) to 13 s (bands at 114 k-points) on 4 vCPUs (AMD EPYC), summing to 46 s.", "r²SCAN+rVV10+SOC single point with band energies (6 atoms, 36 k-points, bands at 15 k-points): 6 s on 16 vCPUs (AMD EPYC).", "Together these used 10 vCPU-minutes."]}}